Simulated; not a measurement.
{"formula": "CaVF5", "space_group": "P2_1/c", "property": "magnetic ground state among collinear orders", "method": {"name": "r²SCAN+U (U = 1 eV on V)", "program": "dft", "known_error": "On oxides and halides with a U in our tests, it told rightly whether a magnet has a net moment or is an antiferromagnet in 158 of 184, missed measured ordered moments by 0.3 μB on average, and gave an order to 10 of 11 that really have none. Its competing phases and elements may have used any of our builds. Put on one zero, their energies agreed within 0.13 meV per atom in nine of ten, but about one magnetic run in fifty ended in another state."}, "notes": ["The moments are spins alone, and a site's is that within a sphere whose radius is about 0.4 of its atom's shortest bond.", "In our tests on five chlorides and bromides, the gap in r²SCAN with a U was up to 1.5 eV too narrow. We have tested no fluoride, whose gap may be several eV too narrow."], "caution": "Some of these results are doubtful; see the notes after them.", "structure": {"cell": {"a": 5.447, "b": 10.133, "c": 7.644, "beta": 110.15}, "sites": [["Ca", "4e", 0.0357, 0.0208, 0.2569], ["V", "4e", 0.3892, 0.2467, 0.5995], ["F", "4e", 0.0984, 0.1219, 0.5562], ["F", "4e", 0.1395, 0.1128, 0.0002], ["F", "4e", 0.3258, 0.6396, 0.3627], ["F", "4e", 0.3553, 0.1934, 0.3403], ["F", "4e", 0.389, 0.6023, 0.803]], "relaxed_in": "r²SCAN+U (U = 1 eV on V)", "starting_structure": "a calculated one from the Alexandria database"}, "values": {"magnetic_order": "antiferromagnetic", "kind_of_order_is_decided_in_this_method": true, "net_moment_μB_per_formula_unit": 0.0, "site_moments_μB": {"V": [1.5, -1.5]}, "list_of_orders": [{"order": "spins opposed in all of the V–V pairs at 3.82 Å, all at 5.45 Å, none at 5.47 Å and all at 5.52 Å", "energy_meV_per_magnetic_atom": -2.1}, {"order": "the ground state's order (spins opposed in all of the V–V pairs at 3.82 Å, none at 5.45 Å, 2/3 at 5.47 Å and all at 5.52 Å)", "energy_meV_per_magnetic_atom": -2.1}, {"order": "spins opposed in all of the V–V pairs at 3.82 Å, all at 5.45 Å, 1/3 at 5.47 Å and none at 5.52 Å", "energy_meV_per_magnetic_atom": -2.1}, {"order": "spins opposed in all of the V–V pairs at 3.82 Å, none at 5.45 Å, all at 5.47 Å and none at 5.52 Å", "energy_meV_per_magnetic_atom": -2.1}, {"order": "parallel spins", "energy_meV_per_magnetic_atom": 0}]}, "ground_state": {"method": "r²SCAN+U", "program": "dft", "energy_above_hull_meV_per_atom": 0}, "notes_on_the_results": {"notes": ["By their coarse meshes of k-points, the list's energies can be several meV off.", "Spins are opposed in all of the V–V pairs at 3.82 Å and in none at 5.45 Å. The spins form alternating (1 1 −1) layers, 2.3 Å apart. The pairs that F bridges at over 140° are V–F–V at 3.82 Å (145°), all opposed.", "This is the lowest state found from 14 collinear starts. The list's distances and energies, per V, are from rougher runs with fewer k-points, on the structure relaxed from parallel spins. With the full k-points, and relaxed only where that promised a gain, this state lies 2.1 meV per V below parallel spins. Relaxing this order promised next to no gain, so its structure is the one to which the parallel start relaxed. The list leaves out further states, from −1.0 up.", "The electrons with a U may settle in several states, and this is the lowest that a search found in this cell."]}}